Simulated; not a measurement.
{"formula": "Cr2Pd9Te", "space_group": "P4/mmm", "property": "Bader charges", "method": {"name": "r²SCAN, with Bader's analysis of the density", "program": "our DFT code", "known_error": "In our tests on over 100 crystals, our DFT code's and VASP's mean charges of an element differed by 0.01 e in the median, and by about 0.3 e at most, in perchlorates, where our DFT code's match a calculation with all the electrons."}, "notes": ["Sites are numbered by element in the order of the structure's list, and are given only where an element's atoms differ by 0.05 e or more.", "A Bader charge is not an oxidation state: in a salt it's usually smaller, and in an alloy it also counts how the atoms share the space.", "Our own script averages the atoms' charges, and gives any maximum of the density on a bond between two like atoms of a non-metal or metalloid to those atoms.", "Electrons between the atoms, as in an electride, count as an atom's unless the density has a maximum there.", "The values leave out spin–orbit coupling.", "The remaining notes are on the crystal's structure and ground state.", "r²SCAN can give a metal moments that are too large, or that the real one lacks, and can choose the wrong order."], "structure": {"cell": {"a": 3.951, "c": 11.837}, "sites": [["Cr", "2g", 0, 0, 0.3402], ["Pd", "1c", 0.5, 0.5, 0], ["Pd", "2e", 0, 0.5, 0.5], ["Pd", "2h", 0.5, 0.5, 0.3383], ["Pd", "4i", 0, 0.5, 0.1766], ["Te", "1a", 0, 0, 0]], "relaxed_in": "r²SCAN", "starting_structure": "a calculated one from the Alexandria database"}, "values": {"mean_charges_e": {"Cr": 1.02, "Pd": -0.26, "Te": 0.34}, "charges_of_unlike_sites_e": {"Pd1": -0.13, "Pd2": -0.35, "Pd3": -0.31, "Pd4": -0.23}, "mean_basin_volumes_Å3": {"Cr": 10.8, "Pd": 16.0, "Te": 18.7}}, "ground_state": {"method": "r²SCAN", "program": "our DFT code", "energy_above_hull_meV_per_atom": 37, "magnetic_order": "antiferromagnetic"}, "run_times": {"this_property": ["Our DFT code, r²SCAN single point with Bader charges (24 atoms, 294 k-points, spin-polarised): 84 s on 16 vCPUs (AMD EPYC)."]}}